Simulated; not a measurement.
{"subject": "Diffusion of one F adatom on monolayer MoSe₂", "series": ["Adatoms on monolayer MoSe₂, in which the adatom changes", "F adatoms on free-standing monolayers, in which the monolayer changes"], "substrate": "The cell has Mo₁₆Se₃₂ and one adatom, in 13.22 × 13.22 Å at 60°, and is 18.8 Å high. The sheet is free-standing, with no atom held, and its unstrained r²SCAN+rVV10 lattice constant is 3.304 Å. The clean slab was relaxed in each semilocal method, also from one random shake, which found nothing lower by over 0.02 eV.", "method": {"r²SCAN+rVV10": "Plane-wave PAW in the DFT code, with a cutoff of 570 eV (the middle of a smooth one), 2 × 2 k-points centred on Γ, Gaussian smearing of 0.01 eV extrapolated to zero, and a dipole correction. Spin is collinear, with a free moment. Each site and saddle is converged to 0.03 eV/Å on DFT's own forces, and each saddle's DFT curvature along its path is negative or nearly zero, unless a doubt says otherwise. Forces had an SCF tolerance of 1e-6 eV an atom, which is looser than the default. Each energy had the default, and the program's search for lower electronic states.", "rev-vdW-DF2": "Converged in the same way at its own lattice constant (-0.0%), with a cutoff of 510 eV. Its points began at r²SCAN+rVV10's, and it had no search of its own for other sites or paths.", "PBEsol": "Converged in the same way at its own lattice constant (-1.1%), with a cutoff of 510 eV. Its points began at r²SCAN+rVV10's, and it had no search of its own for other sites or paths.", "HSE06+D3(BJ)": "Single points on r²SCAN+rVV10's structures, at 510 eV, with the search for lower electronic states. D3 has its published weights, under which its coefficients can jump along a path, so the barriers are HSE06's without it. Only each route's highest saddle was repeated.", "search": "The learned potential PET-MAD-S v1.6.0, corrected to this case's 25 r²SCAN+rVV10 points, proposed the structures. From 7 unlike places it found 1 site and traced 2 paths between sites. Exchange with the surface's atoms isn't covered. Every energy here is DFT's, but which sites a saddle joins, and the stability of each point in other directions, rest on that corrected potential.", "left_out": "The energies have no zero-point or thermal part, and no spin–orbit coupling. The cell is neutral, and the surface has no defects but those named."}, "known_errors": ["Against 87 measured barriers on flat faces, mostly of metals, r²SCAN+rVV10's median error is 26% (0.08 eV), more often too high than too low, which misses our mark of 20%. Between cases that share an adatom or a substrate and differ by over 0.1 eV, it has the right order in 169 of 186 pairs, with a mean error of 47% of the mean difference. The measurements have errors too, and those of different laboratories sometimes differ severalfold. Only 9 of them aren't on metals (Ge(001), Si(001), TiO2(110), graphene), and there the median error is 31% (0.09 eV), or 26% in PBEsol.", "Against 26 measured adsorption energies of metal atoms, nearly all on metals, r²SCAN+rVV10's median error is 26% (0.53 eV; always guessing the measured median gives 15%), and it binds too strongly in 21. That misses our mark of 10%.", "A harder search from other starts, begun on another potential, was made for 10 random cases of this sort. It changed 1 of 8 barriers by over 0.03 eV (+0.03 eV), and 1 more had a value in only one of the searches. Rearranged structures are only met by chance, and it met one over 0.1 eV below the usual search's lowest in none of those cases. In one its lowest site was 0.4 eV (15%) higher.", "In 5 random cases on sheets, a wider cell changed barriers by a mean of 0.01 eV (2% of their mean size) and at most 0.02 eV, and adsorption energies by a mean of 0.03 eV (1% of their mean size) and at most 0.08 eV. In 1 case the larger cell gave no barrier."], "meanings": "An adsorption energy is from the clean slab and the free atom, and is negative where the atom binds. A barrier for hopping is the highest saddle on the lowest route that was found from the adatom's lowest site to a copy of it, less that site's energy. A structure counts as rearranged, and not as a site, if an atom of the slab has left its place, or if the adatom lies over 2 Å below where it would touch the slab from above (by covalent radii).", "doubts": ["Some of these results are doubtful; see the notes after them."], "energies_eV": {"barrier for hopping, in the easiest direction": {"r²SCAN+rVV10": 0.363, "rev-vdW-DF2": 0.185, "PBEsol": 0.195, "HSE06": 0.542}, "adsorption energy": {"r²SCAN+rVV10": -1.579, "rev-vdW-DF2": -1.943, "PBEsol": -2.078, "HSE06+D3(BJ)": -1.34}}, "agreement_between_methods": ["The barrier for hopping spans 0.357 eV among these 4 methods, or 111% of their mean size.", "The adsorption energy spans 0.738 eV among these 4 methods, or 43% of their mean size.", "They agree on the sign of each energy that more than one of them gives."], "rates_per_second": {"about": "At 25, 100, 250 and 400 °C, for crossing one copy of that saddle from the site that its barrier counts from, by transition-state theory with no tunnelling or recrossing. Every method takes r²SCAN+rVV10's prefactors, which treat the adatom alone, on a held slab, as a quantum harmonic oscillator. The prefactors haven't been checked against measurements, and an error of 0.1 eV in a barrier changes a rate 49-fold at 25 °C and 5.6-fold at 400 °C.", "hopping, in the easiest direction": {"prefactor": "8.5e12, 8.3e12, 8.2e12, 8.1e12 (from vibrations of 2.7, 3.2 and 9.3 THz at the site, and 1.6 and 6.2 THz across the saddle)", "r²SCAN+rVV10": "6.3e6, 1.0e8, 2.6e9, 1.6e10", "rev-vdW-DF2": "6.4e9, 2.6e10, 1.3e11, 3.3e11", "PBEsol": "4.3e9, 1.9e10, 1.1e11, 2.8e11", "HSE06": "5.9e3, 4.0e5, 4.9e7, 7.1e8", "fastest_over_slowest": "1.1e6, 6.6e4, 2.7e3, 4.7e2"}}, "routes_in_r²SCAN+rVV10": {"barrier for hopping, in the easiest direction": "Routes of this height span the whole plane. On the corrected potential one of them has 2 moves, of 1.7 and 1.6 Å, and advances by (1.6, -2.9) Å."}, "sites_and_saddles_in_r²SCAN+rVV10": {"lowest site": {"place": "0.9 Å from a hexagon's centre", "nearest_neighbours_A": "1 Se at 1.98", "height_over_the_clean_slab's_outermost_atom_A": 1.73, "most_displaced_atom_of_the_slab": "Se, by 0.04 Å", "adatom's_Bader_charge_e": -0.59, "adatom's_Hirshfeld_moment_muB": 0.26, "cell's_moment_muB": 1.0, "highest_filled_and_lowest_empty_level_at_the_sampled_k_points_from_the_vacuum_eV": {"r²SCAN+rVV10": [-5.91, -5.23], "HSE06+D3(BJ)": [-6.15, -4.95]}, "atoms_around_the_adatom_A": "F 0.00 0.00 0.00; Se 0.00 0.95 -1.73; Se 1.66 -1.89 -1.72; Se -1.66 -1.89 -1.72; Mo 1.65 0.02 -3.37; Mo -1.66 0.02 -3.37; Se 3.30 0.99 -1.71; Se -3.31 0.99 -1.71"}, "saddle of the hop": {"energy_over_the_lowest_site_eV": 0.363, "place": "a hexagon's centre", "nearest_neighbours_A": "2 Se at 2.46, 1 Se at 2.64", "height_over_the_clean_slab's_outermost_atom_A": 1.68, "most_displaced_atom_of_the_slab": "Se, by 0.03 Å", "adatom's_Bader_charge_e": -0.67, "adatom's_Hirshfeld_moment_muB": 0.12, "cell's_moment_muB": 1.0, "highest_filled_and_lowest_empty_level_at_the_sampled_k_points_from_the_vacuum_eV": {"HSE06+D3(BJ)": [-6.41, -6.19]}, "adatom's_rough_share_of_the_motion_along_the_path": 0.58, "atoms_around_the_adatom_A": "F 0.00 0.00 0.00; Se -0.11 1.82 -1.66; Se 1.52 -1.01 -1.66; Se -1.77 -1.02 -1.67; Mo 1.53 0.88 -3.32; Mo -1.76 0.89 -3.32; Mo -0.11 -1.97 -3.32; Se 3.18 1.84 -1.66"}}, "clean_surface": {"band_edges_on_a_Γ_centred_3x3_mesh_from_the_vacuum_eV": {"r²SCAN+rVV10": [-5.58, -4.01], "HSE06+D3(BJ)": [-5.72, -3.81]}, "the_same_at_the_k_points_of_the_adatom's_runs,_which_can_miss_the_edges": {"r²SCAN+rVV10": [-5.69, -3.86], "HSE06+D3(BJ)": [-5.86, -3.64]}}, "free_atom": {"moment_muB": {"r²SCAN+rVV10": 1.0, "rev-vdW-DF2": 1.0, "PBEsol": 1.0, "HSE06+D3(BJ)": 1.0}}, "notes_on_the_results": {"doubts": ["For the saddle of the hop, the program warned in r²SCAN+rVV10 of changed solution branch."]}, "run_times": ["r²SCAN+rVV10 scan of a sheet's lattice constant in the DFT code (3 atoms): 17 s on 8 vCPUs (AMD EPYC).", "r²SCAN+rVV10 relaxation of a clean slab (48 atoms): 177 s on 16 vCPUs (AMD EPYC).", "search for sites and paths on the learned potential PET-MAD-S v1.6.0 (49 atoms): 60 s on 8 vCPUs (AMD EPYC).", "r²SCAN+rVV10 single points that steer the search in the DFT code, 4 runs (49 atoms): 80 to 133 s each on 16 vCPUs (AMD EPYC, Intel Xeon 6975P-C).", "search for sites and paths on the learned potential PET-MAD-S v1.6.0, corrected to the DFT points so far, 3 runs (49 atoms): 95 to 339 s each on 8 vCPUs (AMD EPYC, Intel Xeon).", "r²SCAN+rVV10 points that settle a minimum, and its search for lower states, in the DFT code (49 atoms): 429 s on 16 vCPUs (AMD EPYC).", "r²SCAN+rVV10 points that settle a saddle, and its search for lower states, in the DFT code (49 atoms): 4,422 s on 16 vCPUs (Intel Xeon).", "r²SCAN+rVV10 single point of a clean slab, with the search for lower states, in the DFT code (48 atoms): 445 s on 16 vCPUs (Intel Xeon 6975P-C).", "r²SCAN+rVV10 states of a free atom in the DFT code (1 atoms): 36 s on 8 vCPUs (AMD EPYC).", "r²SCAN+rVV10 single point of a clean slab, for its band edges, in the DFT code (48 atoms): 9 s on one H200.", "r²SCAN+rVV10 single points for the adatom's vibrations in the DFT code, 2 runs (49 atoms): 482 to 556 s each on 16 vCPUs (Intel Xeon).", "rev-vdW-DF2 scan of a sheet's lattice constant in the DFT code (3 atoms): 22 s on 8 vCPUs (AMD EPYC).", "rev-vdW-DF2 relaxation of a clean slab, 2 runs (48 atoms): 13 to 74 s each on 16 vCPUs (AMD EPYC).", "rev-vdW-DF2 single point of a clean slab, with the search for lower states, in the DFT code (48 atoms): 53 s on 16 vCPUs (AMD EPYC).", "rev-vdW-DF2 states of a free atom in the DFT code (1 atoms): 24 s on 8 vCPUs (AMD EPYC).", "rev-vdW-DF2 points that settle a minimum, and its search for lower states, in the DFT code (49 atoms): 1,064 s on 16 vCPUs (Intel Xeon).", "rev-vdW-DF2 points that settle a saddle, and its search for lower states, in the DFT code (49 atoms): 237 s on 16 vCPUs (AMD EPYC).", "PBEsol scan of a sheet's lattice constant in the DFT code (3 atoms): 14 s on 8 vCPUs (AMD EPYC).", "PBEsol relaxation of a clean slab, 2 runs (48 atoms): 9 to 67 s each on 16 vCPUs (AMD EPYC).", "PBEsol single point of a clean slab, with the search for lower states, in the DFT code (48 atoms): 95 s on 16 vCPUs (Intel Xeon).", "PBEsol states of a free atom in the DFT code (1 atoms): 11 s on 8 vCPUs (AMD EPYC).", "PBEsol points that settle a minimum, and its search for lower states, in the DFT code (49 atoms): 279 s on 16 vCPUs (AMD EPYC).", "PBEsol points that settle a saddle, and its search for lower states, in the DFT code (49 atoms): 209 s on 16 vCPUs (AMD EPYC).", "HSE06+D3(BJ) single point of a clean slab, with the search for lower states, in the DFT code (48 atoms): 1,353 s on 32 vCPUs (Intel Xeon).", "HSE06+D3(BJ) states of a free atom in the DFT code (1 atoms): 23 s on 8 vCPUs (AMD EPYC).", "HSE06+D3(BJ) single point of a clean slab, for its band edges, in the DFT code (48 atoms): 15 s on one H200.", "HSE06+D3(BJ) single points, with the search for lower states, in the DFT code (49 atoms): 1,898 s on 32 vCPUs (AMD EPYC)."]}